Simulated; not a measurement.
{"formula": "C14H17NO3", "space_group": "P-1", "property": "relaxed structure and formation energy", "method": {"name": "r²SCAN+rVV10", "program": "dft", "known_error": "On molecular and organic crystals with hydrogen in our tests, none with a Hubbard U, it put 14 formation energies 0.1 eV per atom below their measured enthalpies, and made volumes 5% too small, on average. Its competing phases and elements may have used any of our builds. Put on one zero, their energies agreed within 0.13 meV per atom in nine of ten, but about one magnetic run in fifty ended in another state."}, "notes": ["The hull is built from a list of measured and predicted phases of these elements, in the same method. Most of those were relaxed by a learned potential and then loosely by DFT, which in a few left the potential's cell as it was.", "The formation energy leaves out zero-point energy, which matters with so much hydrogen, and in our tests those of compounds rich in N–H bonds lay 0.06 to 0.19 eV per atom below their measured enthalpies.", "The cohesive energy is relative to free atoms, and not to free molecules.", "An organic compound can lie far above the hull and still keep, since its bonds change only over high barriers.", "The groups are judged by their atoms' distances, and leave out bonds to metals.", "A label such as C1 counts that element's sites, in the structure's order.", "The formation energy is relative to graphite, H₂ molecules, O₂ molecules and N₂ molecules.", "Our list of phases has no other structure of this formula, so none was compared.", "In a crystal of molecules, the gap in r²SCAN+rVV10 was typically 35 to 45% narrower than by G₀W₀ in our tests."], "values": {"formation_energy_eV_per_atom": -0.254, "energy_above_hull_meV_per_atom": 138, "cohesive_energy_eV_per_atom": 4.85, "band_gap_eV": 2.56, "gap_is_direct": false, "least_direct_gap_eV": 2.7, "density_g_per_cm3": 1.37, "volume_Å3_per_atom": 8.55, "magnetic_order": "none", "covalent_groups_of_non_metals_per_formula_unit": {"C14H17NO3": 1}, "dimensions_of_bonding": 0, "is_polar": false, "nearest_neighbours_Å": {"H–N": 1.01, "H–O": 1.01, "C–H": 1.08, "C–O": 1.23, "C–C": 1.34}, "neighbours": {"C1, C2, C4, C6, C8 and C14": "1 H at 1.08 to 1.09 Å and 2 C at 1.34 to 1.46 Å (C–C–C 119 to 126°)", "C3, C11 and C13": "3 H at 1.09 Å and 1 C at 1.52 to 1.54 Å", "C5": "2 O at 1.24 and 1.32 Å (123° apart) and 1 C at 1.46 Å", "C7": "1 O at 1.23 Å, 1 N at 1.37 Å (O–C–N 123°) and 1 C at 1.53 Å", "C9": "4 C (1 at 1.52, 2 at 1.53 and 1 at 1.54 Å)", "C10": "2 C at 1.40 and 1.42 Å and 1 N at 1.40 Å", "C12": "3 C (1 at 1.41, 1 at 1.42 and 1 at 1.45 Å)", "H1, H2, H3, H4, H5, H6, H7, H8, H9, H10, H11, H12, H13, H15 and H17": "1 C at 1.08 to 1.09 Å", "H14": "1 N at 1.01 Å, facing 1 O at 2.14 Å (N–H···O 164°)", "H16": "1 O at 1.01 Å, facing 1 O at 1.58 Å (O–H···O 174°)", "O1 and O2": "1 C at 1.23 to 1.24 Å", "O3": "1 H at 1.01 Å and 1 C at 1.32 Å", "N": "1 H at 1.01 Å and 2 C at 1.37 and 1.40 Å (C–N–C 127°)"}, "lowest_mixture_of_other_formulas": [{"formula": "C", "share_of_atoms": 0.343}, {"formula": "CH4", "space_group": "I-43m", "share_of_atoms": 0.286, "formation_energy_eV_per_atom": -0.258, "structure_is_from": "the Materials Project"}, {"formula": "NH3·H2O", "space_group": "Pbca", "share_of_atoms": 0.2, "formation_energy_eV_per_atom": -0.675}, {"formula": "H2O", "space_group": "R-3", "share_of_atoms": 0.171, "formation_energy_eV_per_atom": -1.067, "structure_is_from": "the Materials Project"}], "energy_above_that_mixture_meV_per_atom": 138}, "structure": {"cell": {"a": 5.222, "b": 8.906, "c": 13.52, "alpha": 75.07, "beta": 81.93, "gamma": 82.29}, "sites": [["C", "2i", 0.0294, 0.2721, 0.4346], ["C", "2i", 0.1038, 0.9498, 0.7347], ["C", "2i", 0.1485, 0.1678, 0.9401], ["C", "2i", 0.1451, 0.7932, 0.7838], ["C", "2i", 0.1916, 0.6228, 0.5373], ["C", "2i", 0.2206, 0.324, 0.3611], ["C", "2i", 0.2365, 0.4421, 0.85], ["C", "2i", 0.2893, 0.0201, 0.6586], ["C", "2i", 0.3563, 0.2805, 0.9045], ["C", "2i", 0.3693, 0.7027, 0.7554], ["C", "2i", 0.4362, 0.7839, 0.1704], ["C", "2i", 0.4446, 0.2296, 0.3248], ["C", "2i", 0.4705, 0.2977, 0.9993], ["C", "2i", 0.4881, 0.0687, 0.3697], ["H", "2i", -0.0099, 0.2098, 0.9908], ["H", "2i", 0.0736, -0.0178, 0.244], ["H", "2i", 0.0249, 0.1503, 0.4749], ["H", "2i", 0.0036, 0.7391, 0.8439], ["H", "2i", 0.0681, 0.148, 0.8751], ["H", "2i", 0.2028, 0.4489, 0.327], ["H", "2i", 0.2364, 0.0555, 0.9823], ["H", "2i", 0.2602, 0.1436, 0.6218], ["H", "2i", 0.2681, 0.7171, 0.1929], ["H", "2i", 0.3218, 0.3519, 0.0483], ["H", "2i", 0.3458, 0.0126, 0.429], ["H", "2i", 0.3671, 0.9037, 0.1329], ["H", "2i", 0.3665, 0.6313, 0.0218], ["H", "2i", 0.3952, 0.4952, 0.1848], ["H", "2i", 0.4607, 0.8174, 0.9554], ["H", "2i", 0.5079, 0.6178, 0.4449], ["H", "2i", 0.5184, 0.787, 0.2397], ["O", "2i", 0.0014, 0.4758, 0.8464], ["O", "2i", 0.2322, 0.4838, 0.583], ["O", "2i", 0.3497, 0.6921, 0.4585], ["N", "2i", 0.4161, 0.5455, 0.8074]], "relaxed_in": "r²SCAN+rVV10", "before_relaxation": {"source": "a measured one from the Crystallography Open Database", "space_group": "P-1", "cell": {"a": 5.334, "b": 9.149, "c": 13.947, "alpha": 74.6, "beta": 80.12, "gamma": 82.77}, "sites": [["C", "2i", 0.0201, 0.2769, 0.4331], ["C", "2i", 0.1269, 0.936, 0.7385], ["C", "2i", 0.1585, 0.172, 0.9361], ["C", "2i", 0.1685, 0.784, 0.7865], ["C", "2i", 0.1988, 0.6238, 0.538], ["C", "2i", 0.2067, 0.325, 0.3602], ["C", "2i", 0.2547, 0.4398, 0.849], ["C", "2i", 0.306, 0.0048, 0.6613], ["C", "2i", 0.3669, 0.2824, 0.9005], ["C", "2i", 0.3869, 0.6981, 0.7566], ["C", "2i", 0.4275, 0.7796, 0.173], ["C", "2i", 0.4313, 0.2353, 0.3236], ["C", "2i", 0.4755, 0.2959, 0.9925], ["C", "2i", 0.4767, 0.0797, 0.3685], ["H", "2i", 0.0133, 0.2167, 0.9754], ["H", "2i", 0.025, 0.0068, 0.2414], ["H", "2i", 0.0292, 0.1726, 0.4683], ["H", "2i", 0.0464, 0.7379, 0.8405], ["H", "2i", 0.1024, 0.1522, 0.8777], ["H", "2i", 0.1933, 0.4304, 0.3277], ["H", "2i", 0.226, 0.0763, 0.9781], ["H", "2i", 0.2794, 0.1097, 0.6291], ["H", "2i", 0.2834, 0.716, 0.1914], ["H", "2i", 0.3415, 0.3407, 0.0363], ["H", "2i", 0.3536, 0.0311, 0.4212], ["H", "2i", 0.3685, 0.8843, 0.141], ["H", "2i", 0.3823, 0.6391, 0.0296], ["H", "2i", 0.408, 0.4896, 0.1848], ["H", "2i", 0.4633, 0.8054, 0.9703], ["H", "2i", 0.4842, 0.6203, 0.4547], ["H", "2i", 0.499, 0.7782, 0.2334], ["O", "2i", 0.0254, 0.4721, 0.8446], ["O", "2i", 0.2257, 0.486, 0.5846], ["O", "2i", 0.361, 0.6846, 0.4635], ["N", "2i", 0.4322, 0.5434, 0.8084]]}}, "measured": ["Measured at 200 K: a = 5.334 Å, b = 9.149 Å, c = 13.947 Å, α = 74.60°, β = 80.12° and γ = 82.77° (Matsuhira et al., Organic & Biomolecular Chemistry, 2008; COD 7150877). The relaxed volume is 7.1% smaller. In the measured cell, the relaxed fractional coordinates put every atom but H within 0.17 Å of its measured place, and every H within 0.33 Å. A measured place of H is often rough, above all where it was found with X-rays, which hardly see H and put it too near the atom that it is bonded to."], "notes_on_the_results": {"notes": ["DFT reaches this structure both by itself and after a learned potential has taken the relaxation's first steps. No distortion of lower symmetry was looked for, except any that an order of spins or orbitals brings, so the crystal may be unstable against one.", "Its volume ends 7% smaller than in the measured structure from which it began. The calculation leaves out thermal and zero-point expansion.", "The strongest bonds, judged by their lengths, form separate C₁₄H₁₇O₃N groups, and the shortest contact between those is H–O at 1.58 Å. Between atoms other than H it is O–O at 2.59 Å.", "No moments survive from a start with parallel spins.", "The band gap is indirect, from the zone-boundary point k = (0.5, 0, 0.5) to the zone-boundary point k = (0, 0.5, 0). The least direct gap lies at a point near k = (0.45, 0.05, 0.54). Here k is in the reciprocal axes of the conventional cell."]}, "run_times": {"relaxation_and_ground_state": ["The learned potential PET-MAD, first guess at the structure, which DFT may not use (70 atoms): 34 s on 4 vCPUs (Intel Xeon).", "r²SCAN+rVV10 single point, 2 runs (70 atoms, 16 k-points, spin-polarised): 12 to 25 s each on 16 vCPUs (Intel Xeon).", "r²SCAN+rVV10 relaxation, 5 runs (70 atoms): from 14 s (12 k-points, 8 steps) to 55 s (80 k-points, 2 steps) on 16 vCPUs (Intel Xeon), summing to 3.0 min.", "r²SCAN+rVV10 single point with band energies, 3 runs (70 atoms, 24 k-points): from 23 s (bands at 38 k-points) to 31 s (bands at 81 k-points) on 16 vCPUs (Intel Xeon), summing to 79 s.", "Together these used 82 vCPU-minutes."]}}